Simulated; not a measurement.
{"formula": "CuMn4S8", "space_group": "F-43m", "property": "electric field gradients and quadrupole couplings", "method": {"name": "r²SCAN", "program": "dft", "known_error": "In our tests on 74 crystals, none a known magnet or with a U, 83 quadrupole couplings lay typically 10% from the measured ones, but small ones can be far off, and in four salts with nearly degenerate d orbitals Fe's Mössbauer splittings were mostly 1.6 to 3 times too large."}, "notes": ["The gradients are for atoms at rest. Vzz is the tensor's principal value of largest size. A coupling is the size of eQVzz/h, for the isotope's tabulated quadrupole moment Q (Stone, IAEA, INDC(NDS)-0833, 2021). A site's number counts its element's sites in the structure's order.", "The gradients are those of the magnetic state, whose order, uneven filling of the orbitals or slight distortion can give a site a gradient or an asymmetry that the structure's symmetry forbids. Where it makes a site's atoms differ, the largest is given. An NQR line leaves out the hyperfine field of that order, which would split it.", "The remaining notes are on the crystal's structure and ground state.", "Without a U, r²SCAN can turn an insulating sulfide or selenide with moments into a metal, as r²SCAN did GaV₄S₈ in our tests, though most such metals had no gap in HSE06 either.", "r²SCAN can give a metal moments that are too large, or that the real one lacks, and can choose the wrong order."], "caution": "Some of these results are doubtful; see the notes after them.", "values": {"sites": {"Cu": {"Vzz_1e21_V_per_m2": 0.0}, "Mn": {"Vzz_1e21_V_per_m2": -0.31, "asymmetry": 0.0, "Vzz_axis": "along ⟨111⟩", "isotope": "55Mn", "quadrupole_coupling_size_MHz": 2.46, "highest_NQR_line_MHz": 0.737}, "S1": {"Vzz_1e21_V_per_m2": -0.48, "asymmetry": 0.0, "isotope": "33S", "quadrupole_coupling_size_MHz": 0.805, "highest_NQR_line_MHz": 0.402}, "S2": {"Vzz_1e21_V_per_m2": -0.54, "asymmetry": 0.0, "isotope": "33S", "quadrupole_coupling_size_MHz": 0.899, "highest_NQR_line_MHz": 0.449}}}, "structure": {"cell": {"a": 9.762}, "sites": [["Cu", "4a", 0, 0, 0], ["Mn", "16e", 0.3784, 0.3784, 0.3784], ["S", "16e", 0.1329, 0.1329, 0.1329], ["S", "16e", 0.619, 0.619, 0.619]], "relaxed_in": "r²SCAN", "starting_structure": "a calculated one from the Alexandria database"}, "ground_state": {"method": "r²SCAN", "program": "dft", "energy_above_hull_meV_per_atom": 6, "magnetic_order": "ferromagnetic"}, "notes_on_the_results": {"notes": ["Among the atoms of Mn, Vzz lies along 4 different directions.", "By Löwdin's projections, Mn's d orbitals hold 5.37 electrons, and dxy + dx²−y² − (dxz + dyz)/2 − dz² is −0.01, with z along the axis of Vzz. These counts move charge from anions to cations, so they compare only between sites with like neighbours, and to about 0.03 electron. A positive imbalance makes Vzz more positive, but uneven p orbitals, which aren't counted, often outweigh it.", "At S1 and S2, a coarser mesh of k-points may change the gradient by up to a quarter, or by 0.04 × 10²¹ V/m² where it is small."]}, "run_times": {"this_property": ["r²SCAN single point with electric field gradients (13 atoms, 9×9×9 k-mesh, spin-polarised): 29 s on 16 vCPUs (AMD EPYC).", "r²SCAN single point with electric field gradients (13 atoms, 7×7×7 k-mesh, spin-polarised): 50 s on 4 vCPUs (AMD EPYC).", "r²SCAN single point (13 atoms, 8×8×8 k-mesh, spin-polarised): 32 s on 16 vCPUs (AMD EPYC).", "Together these used 20 vCPU-minutes."]}}